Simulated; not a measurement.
{"property": "migration barrier, by several methods", "host": "Sc2O3", "host_structure": "bixbyite", "defect": "interstitial H", "charge": -1, "unpaired_electrons": 0, "definition": "The highest point of the lowest path that was found on which the guest can travel without end in at least one direction, counted from the defect's lowest form (a form is a relaxed local minimum), at a fixed charge and spin. As for diffusion in equilibrium, the path needn't pass through that form, though a guest that starts there has to get out of it first. The guest may take a host atom's site while that atom stays beside it (within 3.3 Å for the lowest form, unless the path has a lower one, and about 4.7 Å on the way, or 0.3 Å more in the larger cell). It leaves out the energy to form the defect, and any trapping at others. That path is r²SCAN's, for travel in all three dimensions. A rough first look in r²SCAN tried the charges +1 and −1. This one was taken as the lowest of those over part of the gap. It needn't be the stable one at a given Fermi level.", "in_every_method": "The structures are r²SCAN's, in fixed supercells on the host's r²SCAN lattice, and the other methods' values are at those. A method shares the doubts of those that it builds on. There is no zero-point, thermal or spin–orbit term, and the two functionals have no added dispersion term. The values are for supercells with no spin polarisation, and a state with opposite moments on two parts of the defect can be lower. A charged cell has a uniform background, and no correction, which would nearly cancel in a barrier.", "check_against_measurements": "The only measured barriers of interstitials in oxides were of H, Li and He in TiO₂, SnO₂ and In₂O₃. The methods agreed far better with each other than with those. The search can miss a lower form or path, which no later method would mend, and a measured barrier can include trapping or be along a harder direction.", "methods": [{"method": "r²SCAN", "program": "dft", "how": "Plane-wave PAW DFT, on the host's r²SCAN lattice, with the supercell fixed and all atoms free. Forms were relaxed from many starts and joined by climbing-image elastic bands, in r²SCAN at 420 eV, in 80 sites with one mean-value k-point. The search then went on from its low forms and hops in 320 sites with the Γ point. In all it took 74 relaxations and 54 bands in r²SCAN. r²SCAN's barrier is from single points on the deciding structures, at 520 eV with one mean-value k-point. Those runs were made earlier, and aren't among the times below.", "known_error": "It missed 5 measured barriers in oxides by 0.42 eV on average (at worst 1.16 too low).", "barrier_eV": 1.54}, {"method": "HSE06", "program": "dft", "how": "r²SCAN's value, plus the change from r²SCAN to HSE06 in self-consistent single points, in 80 sites at 520 eV with one mean-value k-point.", "known_error": "It missed 5 measured barriers in oxides by 0.44 eV on average (at worst 1.17 too low).", "barrier_eV": 1.56}, {"method": "RPA+ on r²SCAN's orbitals", "program": "dft", "how": "r²SCAN's value, plus the change from r²SCAN to exact exchange with random-phase correlation and a local short-range correction, evaluated once on r²SCAN's orbitals. That is for the whole cell of 80 sites at 500 eV, without the cores' correlation, at the one k-point (½, ½, 0).", "known_error": "It missed 5 measured barriers in oxides by 0.47 eV on average (at worst 1.16 too low). Another k-point moved its change by up to 0.24 eV in a test with a small gap, and by 0.03 or less in four others.", "barrier_eV": 1.59, "each_run_with_its_scf": ["15.1 minutes on 32 vCPUs, with 20 GiB", "15.2 minutes on 32 vCPUs, with 20 GiB"]}, {"method": "RPA+ on HSE06's orbitals", "program": "dft", "how": "HSE06's value, plus the change from HSE06 to exact exchange with random-phase correlation and a local short-range correction, evaluated once on HSE06's orbitals. That is for the whole cell of 80 sites at 500 eV, without the cores' correlation, at the one k-point (½, ½, 0).", "known_error": "It missed 5 measured barriers in oxides by 0.47 eV on average (at worst 1.16 too low). Other k-points moved its change by up to 0.05 eV in five hops in Si and Ge.", "barrier_eV": 1.61, "each_run_with_its_scf": ["20.0 minutes on 32 vCPUs, with 22 GiB", "18.7 minutes on 32 vCPUs, with 22 GiB"]}, {"method": "CCSD(T) embedded in RPA+", "program": "dft", "how": "The value in RPA+ on HSE06's orbitals, plus the change when coupled cluster with singles, doubles and perturbative triples replaces it for 82 electrons on and around 1 H, 5 Sc and 5 O, in the same cell and at the same k-point. It keeps about 8 to 11 virtual natural orbitals for each occupied one, with an MP2 correction for more. The rest of the crystal stays in RPA+.", "known_error": "It missed 5 measured barriers in oxides by 0.46 eV on average (at worst 1.13 too low). A larger region or more virtual orbitals moved it by up to 0.03 eV in five simple closed-shell hops.", "barrier_eV": 1.64, "each_run_with_its_scf_and_rpa": ["73.2 minutes on 60 vCPUs, with 47 GiB", "74.2 minutes on 60 vCPUs, with 46 GiB"]}], "warnings_in_those_runs": {"correlation_precision": "With these settings, the correlated method runs partly below double precision."}, "structures": {"about": "r²SCAN's places in the smaller cell, in Å, of the atoms near the change, at the minimum and then at the saddle, where like atoms are paired by nearness. The saddle needn't lie beside the minimum, so the arrows needn't show a single hop, and an atom's periodic image may be nearer to the guest than the place that is shown. A star marks CCSD(T)'s region.", "unit_cell_ang": [[9.835, 0.0, 0.0], [0.0, 9.835, 0.0], [0.0, 0.0, 9.835]], "supercell_ang": [[0.0, 9.835, 0.0], [9.835, 0.0, 0.0], [0.0, 0.0, -9.835]], "atoms": ["H* 0.00 0.00 0.00 → -0.59 -0.90 -1.26", "Sc* 1.31 -1.31 -1.31 → 1.26 -1.30 -1.43", "Sc* -1.33 0.96 -1.30 → -1.33 0.92 -1.40", "O* 0.12 0.00 -2.43 → 0.17 0.33 -2.69", "Sc* -0.96 -1.30 1.33 → -1.06 -1.44 1.40", "Sc* 1.30 1.33 0.96 → 1.42 1.41 1.04", "O* -0.01 -2.43 -0.12 → -0.01 -2.51 -0.03", "O* -2.25 -0.55 -0.10 → -2.27 -0.54 -0.01", "Sc* -1.05 -1.41 -3.52 → -1.02 -1.34 -3.49", "O* 0.55 -0.11 2.25 → 0.46 -0.13 2.07", "O* 0.11 2.26 -0.55 → 0.14 2.08 -0.47", "O 2.43 -0.12 0.01 → 2.32 -0.10 -0.05", "O 0.47 -2.68 -2.79 → 0.47 -2.66 -2.81", "O -2.56 -0.13 -2.78 → -2.59 -0.13 -2.77", "O -2.23 -2.82 -2.37 → -2.23 -2.82 -2.34", "Sc -3.54 -1.42 -1.43 → -3.52 -1.43 -1.40", "Sc -0.70 -3.87 -1.43 → -0.70 -3.88 -1.41"]}, "run_times": ["r²SCAN single point, in the DFT code, 2 runs (81 atoms): 9 s each on 16 vCPUs (AMD EPYC).", "HSE06 single point, in the DFT code, 2 runs (81 atoms): 39 to 40 s each on 16 vCPUs (AMD EPYC).", "RPA+ single point on r²SCAN's orbitals, in the DFT code, 2 runs (81 atoms): 907 to 914 s each on 32 vCPUs (AMD EPYC).", "RPA+ single point on HSE06's orbitals, in the DFT code, 2 runs (81 atoms): 1,126 to 1,199 s each on 32 vCPUs (AMD EPYC).", "CCSD(T) within RPA+ single point on HSE06's orbitals, in the DFT code, 2 runs (81 atoms): 4,394 to 4,457 s each on 60 vCPUs (Intel Xeon)."]}